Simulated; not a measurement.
{"formula": "HfFe5B2", "space_group": "Immm", "property": "band gap", "method": {"name": "HSE06, without phonons or spin–orbit coupling", "program": "dft", "known_error": "In our tests HSE06 closed several narrow gaps, of up to 0.3 eV, and an optical one of 0.75 eV. A zero can also be false where the real crystal has a lower symmetry."}, "notes": ["The remaining notes are on the crystal's structure and ground state.", "r²SCAN puts the magnetic metals Cr, Fe and Co too low in energy beside many of their compounds, so one that has been made can seem unstable, most of all where that element is among its competing phases.", "r²SCAN can give a metal moments that are too large, or that the real one lacks, and can choose the wrong order."], "values": {"band_gap_eV": 0.0}, "structure": {"cell": {"a": 3.188, "b": 6.571, "c": 8.435}, "sites": [["Hf", "2a", 0, 0, 0], ["Fe", "2d", 0.5, 0, 0.5], ["Fe", "8l", 0, 0.1869, 0.3409], ["B", "4j", 0.5, 0, 0.2382]], "relaxed_in": "r²SCAN", "starting_structure": "a calculated one from the Alexandria database"}, "ground_state": {"method": "r²SCAN", "program": "dft", "energy_above_hull_meV_per_atom": 111, "band_gap_eV": 0.0, "band_gap_with_spin_orbit_eV": 0.0, "magnetic_order": "ferromagnetic"}, "notes_on_the_results": {"notes": ["Neither spin has a gap at the Fermi level in HSE06."]}, "run_times": {"this_property": ["HSE06 single point with band energies (8 atoms, 192 k-points, bands at 9 k-points, spin-polarised): 35 s on 16 vCPUs (AMD EPYC).", "HSE06 single point (8 atoms, 192 k-points, spin-polarised): 22 s on 16 vCPUs (AMD EPYC).", "Together these used 15 vCPU-minutes."]}}